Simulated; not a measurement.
{"formula": "CdSiAs2", "space_group": "I-42d", "property": "point defect", "of": {"defect": "interstitial H"}, "method": {"name": "HSE06 supercell at one k-point, with the atoms held where r²SCAN left them after a search in PBEsol, and corrected for its size", "program": "VASP 6.6.1, with our DFT code for the band gap and the permittivities, our DFT code for the step to the valence-band top, and pydefect 0.10.1 for the correction", "known_error": "Hydrogen's levels were 0.09 eV from measured ones on average in eight semiconductors. Any check of this hybrid's levels against measurement, here or in the notes, used r²SCAN's step from the supercell's highest filled level to the valence-band top. None was repeated with the hybrid's own step, which is used here. That step is calculated in our DFT code, and is taken to be the same in VASP."}, "notes": ["Charges from +1 to −1 were calculated, in a supercell of 48 atoms whose images lie 10.8 Å apart. There, at one mean-value k-point, away from Γ, VASP relaxed ten defect structures with PBEsol, and then, with r²SCAN, the best at each charge that the defect held. A relaxation stops, often at its first step in the second functional, once it is predicted to gain under 4 meV more in the first or 8 meV in the second, and that gain is counted. One that runs out of steps may have up to 50 meV left. The size correction (after Kumagai and Oba) uses a static permittivity of 13.5 to 14.1 by axis.", "Only its likeliest places were calculated, so a lower one may have been missed. Only the nearest neighbours are listed, so longer bonds may be left out."], "values": {"host_band_gap_eV": 1.43, "stable_charges": [1, -1], "transition_levels": [{"charges": "+1/-1", "above_valence_band_eV": 0.91, "below_conduction_band_eV": 0.52}]}, "structure": {"cell": {"a": 5.918, "c": 10.937}, "sites": [["Cd", "4a", 0, 0, 0], ["Si", "4b", 0, 0, 0.5], ["As", "8d", 0.2905, 0.25, 0.125]], "relaxed_in": "r²SCAN", "starting_structure": "a calculated one from the Materials Project"}, "ground_state": {"method": "r²SCAN", "program": "our DFT code", "energy_above_hull_meV_per_atom": 0, "magnetic_order": "none"}, "notes_on_the_results": {"notes": ["VASP then ran HSE06 on three of the defect's structures and on the perfect cell, with the atoms held. Those are the states that were stable in r²SCAN or might become so, and the hybrid hasn't tested any other charge. The valence-band top is the perfect cell's highest level, moved by HSE06's own step from its k-point to the true top, and the gap of 1.4 eV is HSE06's by our DFT code. The step from the perfect cell's highest filled level to the valence-band top is 0.41 eV, by two HSE06 runs in our DFT code on r²SCAN's structures: the perfect supercell at its one k-point, and the crystal's own cell on a k-mesh. Having only one k-point shifts that level, usually downwards through the exact exchange, and counting the step from it cancels that error.", "As the Fermi level rises through the gap, the defect's charge goes from +1 to −1. (+1/−1) lies 0.91 eV above the valence-band top and 0.52 eV below the conduction-band bottom. It takes more than one electron at once (negative U), and there the charge 0 lies 0.52 eV higher by a hydrogen-like estimate.", "Counting from the valence-band top, the study from r²SCAN's energies, in the same gap, has (+1/−1) at 0.84 eV.", "At a charge of +1, it has 1 As at 1.53 Å. At a charge of −1, it has 1 Si at 1.51 Å.", "The remaining notes are on the crystal's structure and ground state.", "At its size, the gap in r²SCAN is typically 20 to 40% too narrow, by our tests, and can be under half the real one."]}, "run_times": {"this_property": ["Our DFT code, r²SCAN single point (8 atoms, 75 k-points): 4 s on 4 vCPUs (AMD EPYC).", "Our DFT code, HSE06 single point with band energies (8 atoms, 75 k-points, bands at 4 k-points): 55 s on 16 vCPUs (Intel Xeon).", "Our DFT code, r²SCAN single point with band energies (8 atoms, 5×5×5 k-mesh, bands at 4 k-points): 9 s on 4 vCPUs (AMD EPYC).", "Our DFT code, r²SCAN DFPT Γ-point phonons, permittivity and Born charges with their ground state (8 atoms, 147 k-points, 147-point k-mesh for the density and further k-points of its own for the field's response): 3.1 min on 4 vCPUs (Intel Xeon 6975P-C).", "pydefect, finite-size charge corrections, 12 runs: 2 to 3 s each on 4 vCPUs, summing to 26 s.", "Our DFT code, HSE06 single point of the perfect supercell for the step to the valence-band top (48 atoms, 1 k-point): 12 s on 16 vCPUs (Intel Xeon).", "Our DFT code, HSE06 single point with band edges for the step to the valence-band top (8 atoms, 125 k-points): 12 s on 16 vCPUs (Intel Xeon).", "Its runs, timed or not, include those on the perfect crystal, and the semilocal search for the defect's structures."]}}